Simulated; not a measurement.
{"step": "SiCH3* → CH3* + Si*", "face": "NiSi(010)", "about": "Part of a network of reactions for the thermal atomic layer deposition of NiSi on itself. The slab was cut from the crystal at rev-vdW-DF2's lattice (a = 5.156, b = 3.364, c = 5.600 Å), and is 6.7 Å thick, with its lowest 40% of atoms held and Ni and Si outermost. In rev-vdW-DF2 its surface energy is 16% above that of the lowest face that was tried, (111), at chemical potentials midway between those of the film's equilibria with its two neighbouring solids. In rev-vdW-DF2's tests of this slab with Cl, CO and an adatom, a finer k-mesh than the energies' moved an energy of adsorption by up to 0.01 eV (0.9%), a wider cell (where the site was the same) by 0.05 eV (3.9%), and more held layers by 0.03 eV (2.3%), where the percentages are of those energies' mean size. Large adsorbates in the wide cell also shift the top atoms sideways, by up to 0.5 Å, which those tests don't cover. ", "method": "Plane-wave PAW DFT in our DFT code. rev-vdW-DF2 made the structures and vibrations, from starts that learned potentials proposed, and r²SCAN+rVV10, optB88-vdW and RPBE are single points on those structures. optB88-vdW is close kin to rev-vdW-DF2, so their agreement shows little, and RPBE has no dispersion, so it binds large fragments too weakly. A star marks what is adsorbed. Each fragment is alone in its cell on a clean face, where a film that grows is crowded and rough. Energies are electronic, with no zero-point energy unless they say so. The slab is Ni40Si40, with its lowest 32 atoms held, in a cell of 1.16 nm² by 22.5 Å, with a dipole correction. Its k-mesh is 2×2 shifted for structures and 3×3 shifted for energies, which are extrapolated from a Gaussian smearing of 0.2 eV. Each energy had a search for lower electronic states. rev-vdW-DF2's also tested for a magnet, and the other methods have spin only where it found one. Wavenumbers are with the slab held still, so by the reduced mass the stretch of a bond to one of its atoms is too low, by up to about half where that atom is much the lighter. Reactants and products are each at their lowest found, and apart, from runs that aren't among those timed here. Atoms count as bonded within 1.22 times the sum of their covalent radii plus 0.1 Å, and hollows of different stacking aren't told apart.", "search": "The learned potential PET-MAD began 18 scans and 40 guesses with the bonds half made, and refined the lowest, which it also tried at 24 other places. Another learned potential climbed from 32 copies of the lowest tops. DFT tried 1 of the lowest paths, and a lower one may exist. Moves between sites and conformers are taken to be faster than the step. One calculator jumped between all these structures, which is the likely cause of any warning on its trajectory's energy.", "known_errors": ["Against 15 barriers of small molecules on Ru, Rh, Ir and NiAl, derived from measurements (three are those of functionals that match molecular beams, one of them RPBE), the mean absolute error was 0.41 eV (46% of the mean size) in rev-vdW-DF2, 0.50 (55%) in r²SCAN+rVV10, 0.35 (39%) in optB88-vdW and 0.16 (18%) in RPBE. On average rev-vdW-DF2 put the 7 from the gas 0.56 eV (77%) too low, the 5 splittings on the surface 0.29 eV (31%) too low and the 3 recombinations 0.28 eV (22%) too high. In rev-vdW-DF2, 29 differences between them of over 0.2 eV (0.87 on average) were 58% off, and 86% had the right sign. So rev-vdW-DF2 missed our pass mark (0.2 eV and 25%, with differences under 50% off and 85% right in sign). RPBE met it. Trends between faces are barely tested. No measured case had a halogen, a precursor or a large ligand, or was on Mo or a silicide.", "A random 162 steps were searched again on PET-MAD alone, about three times as hard and from another seed. In rev-vdW-DF2 its top was over 0.1 eV lower (about 14% of a typical barrier) in 24, and that much higher in 11. Only 10 of the lower ones were converged saddles that lead to the products, and those were at most 0.5 eV lower.", "As a test of the program alone, VASP made r²SCAN+rVV10 single points on the same structures for 1099 steps of smaller fragments without spin. Its barriers differed from our DFT code's by a mean 0.004 eV (0.6% of their mean size), and by at most 0.03."], "outcome": "The top is a saddle that was converged on DFT's forces, with a negative curvature along its mode. DFT relaxations from its two sides gave the structures before and after it. Those could stop at 0.05 eV/Å, so either may be a shelf and no true minimum.", "top_above_the_reactants_eV": {"rev-vdW-DF2": 0.86, "r²SCAN+rVV10": 0.82, "optB88-vdW": 0.92, "RPBE": 1.11, "range": "0.29 eV, 31% of their mean size (0.10 eV without RPBE)"}, "reaction_energy_eV": {"rev-vdW-DF2": 0.02, "r²SCAN+rVV10": -0.09, "optB88-vdW": 0.06, "RPBE": 0.19, "range": "0.28 eV, of values near zero (0.15 eV without RPBE)", "signs": "differ"}, "rates": {"about": "By transition-state theory, at kT/h over the highest in free energy of the top and the two sides, with no tunnelling, diffusion or count of equivalent paths. Where two fragments meet, a constant is per site, and is to be multiplied by both coverages. The adsorbate's atoms vibrate harmonically on a rigid slab, with imaginary modes and those under 50 cm⁻¹ raised to that, which understates the entropy of what is loosely bound.", "°C": [200, 300, 400], "forward": {"rev-vdW-DF2_zero_point_change_to_the_top_eV": -0.04, "rev-vdW-DF2_prefactor_over_the_top_at_300_°C_per_s": "1.1e+12", "log10_rate_constant_per_s": {"rev-vdW-DF2": [3.3, 4.8, 5.9], "r²SCAN+rVV10": [3.6, 5.1, 6.1], "optB88-vdW": [2.6, 4.3, 5.4], "RPBE": [0.6, 2.6, 4.0], "range": [3.0, 2.5, 2.1], "range_without_RPBE": [1.0, 0.8, 0.7]}}, "backward": {"rev-vdW-DF2_zero_point_change_to_the_top_eV": -0.03, "rev-vdW-DF2_prefactor_over_the_top_at_300_°C_per_s": "3.7e+12", "log10_rate_constant_per_s": {"rev-vdW-DF2": [3.9, 5.5, 6.5], "r²SCAN+rVV10": [3.2, 4.9, 6.0], "optB88-vdW": [3.8, 5.3, 6.4], "RPBE": [3.1, 4.8, 5.9], "range": [0.8, 0.7, 0.6], "range_without_RPBE": [0.7, 0.6, 0.5]}}}, "in_rev-vdW-DF2": {"apart": {"SiCH3*": "Si to 2 Ni and 2 Si", "CH3*": "C to 1 Si", "Si*": "Si to 2 Ni and 3 Si"}, "along_the_path": {"before": {"eV_against_the_top_on_the_structures_mesh": -0.73, "parting_C1–Si5_Å": 1.89, "bonded": "Si to 1 Ni and 2 Si"}, "top": {"eV_against_the_top_on_the_structures_mesh": 0.0, "parting_C1–Si5_Å": 2.08, "bonded": "C to 1 Si; Si to 2 Ni and 2 Si"}, "after": {"eV_against_the_top_on_the_structures_mesh": -0.93, "parting_C1–Si5_Å": 3.48, "bonded": "C to 1 Si; Si to 3 Ni and 3 Si"}}, "at_the_top": {"bonds_to_the_slab_Å": {"C1–Si(s)": [2.31], "Si5–Ni(s)": [2.26, 2.85], "Si5–Si(s)": [2.34, 2.42]}, "own_bonds_Å": {"C1–H2": 1.11, "C1–H3": 1.11, "C1–H4": 1.1, "C1–Si5": 2.08}, "bader_charge_e": -0.02, "bader_charges_e": {"C1": -0.7, "H2": 0.03, "H3": 0.05, "H4": 0.04, "Si5": 0.55}, "work_function_eV": {"clean": 5.01, "with_it": 4.62}, "d_band_centre_of_the_bonded_atoms_when_clean_eV": -2.02, "largest_move_of_a_slab_atom_Å": 0.18, "wavenumbers_cm-1": "94i 133 168 203 252 339 418 610 711 1202 1339 1370 2835 2911 3002", "structure_Å": "C1 0.00 0.00 2.04; H2 -0.38 -1.04 1.95; H3 -0.32 0.27 3.06; H4 1.10 -0.05 1.97; Si5 -0.66 1.82 1.28; Si(s) -1.05 -0.19 -0.01; Ni(s) -0.23 1.48 -1.52; Si(s) 1.22 2.52 0.07; Ni(s) -2.50 1.60 -0.01"}}, "run_times": ["a search for a fragment's poses with the learned potential PET-MAD (85 atoms): 163 s on 16 vCPUs (Intel Xeon).", "a search for a step's saddles with the learned potential PET-MAD (85 atoms): 1,123 s on 16 vCPUs (AMD EPYC).", "rev-vdW-DF2 search for a saddle and its ends in our DFT code, with the learned potential PET-MAD choosing the steps (85 atoms): 473 s on 16 vCPUs (AMD EPYC).", "rev-vdW-DF2 relaxation of a slab in our DFT code (80 atoms): 40 s on 16 vCPUs (Intel Xeon).", "rev-vdW-DF2 single point on a slab in our DFT code, with a search for lower electronic states, 3 runs (80 to 85 atoms): 25 to 420 s each on 16 vCPUs (AMD EPYC, Intel Xeon).", "r²SCAN+rVV10 single point on a slab in our DFT code, with a search for lower electronic states, 2 runs (80 to 85 atoms): 243 to 365 s each on 16 vCPUs (Intel Xeon).", "optB88-vdW single point on a slab in our DFT code, with a search for lower electronic states, 2 runs (80 to 85 atoms): 48 to 118 s each on 16 vCPUs (Intel Xeon).", "RPBE single point on a slab in our DFT code, with a search for lower electronic states, 2 runs (80 to 85 atoms): 28 to 48 s each on 16 vCPUs (AMD EPYC).", "searches for saddles and their ends with a learned potential, and not DFT (85 atoms): 12 s on one shared H100.", "rev-vdW-DF2 force constants of an adsorbate by finite differences in our DFT code (85 atoms): 1,218 s on 16 vCPUs (Intel Xeon)."]}